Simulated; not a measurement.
{"formula": "KCuAlF6", "space_group": "Pnma", "property": "refractive index and optical absorption", "method": {"name": "r²SCAN by independent particles, moved to HSE06's gap, without excitons, local fields, phonons or spin–orbit coupling", "program": "dft", "known_error": "We have no test on magnets, and in our tests on 54 other crystals with direct gaps over 1.2 eV, it missed the refractive index measured below the gap by 3% on average."}, "notes": ["The onsets share the error of HSE06's gap. In our tests on 44 magnetic insulators of 3d metals, HSE06 missed the measured gap, mostly an edge of absorption, by 0.7 eV on average, and was usually too wide.", "Coordinates of k are in the reciprocal axes of the conventional cell.", "The remaining notes are on the crystal's structure and ground state.", "r²SCAN can choose the wrong magnetic order, or give one to a crystal that really has none."], "caution": "Some of these results are doubtful; see the notes after them.", "structure": {"cell": {"a": 6.632, "b": 7.039, "c": 9.739}, "sites": [["K", "4c", 0.0141, 0.25, 0.3814], ["Cu", "4c", 0.1839, 0.25, 0.7382], ["Al", "4a", 0, 0, 0], ["F", "4c", 0.0679, 0.25, 0.0135], ["F", "4c", 0.4252, 0.25, 0.8379], ["F", "8d", 0.1139, 0.5092, 0.8322], ["F", "8d", 0.2387, 0.5574, 0.0751]], "relaxed_in": "r²SCAN", "starting_structure": "a calculated one from the Materials Project"}, "values": {"refractive_index_at_long_wavelengths": 1.41, "electronic_permittivity": 1.99, "refractive_index_at_589_nm": 1.42, "refractive_index_at_589_nm_by_polarisation": {"along a": 1.44, "along b": 1.4, "along c": 1.41}, "birefringence_at_long_wavelengths": 0.032, "birefringence_at_589_nm": 0.035, "abbe_number": 89, "onset_of_direct_absorption_at_1_per_μm_eV": 4.82, "onset_above_band_gap_eV": 0.07, "onset_of_direct_absorption_at_10_per_μm_eV": 6.17, "direct_absorption_at_589_nm_per_μm": 0, "efficiency_of_an_ideal_solar_cell_0.5_μm_thick_by_direct_absorption_percent": 0.0}, "ground_state": {"method": "r²SCAN", "program": "dft", "energy_above_hull_meV_per_atom": 0, "magnetic_order": "antiferromagnetic"}, "notes_on_the_results": {"notes": ["Every transition is moved up by 3.36 eV, which makes the least direct gap 4.75 eV, as in HSE06. That is also its band gap.", "The transition across r²SCAN's least direct gap, at the zone-boundary point k = (0.5, 0, 0), is forbidden or nearly so: its Kane energy 2|p|²/m is under 0.01 eV. No transition at that point up to 3.0 eV higher has a mean Kane energy of 1 eV.", "Some polarisation reaches 1 per μm at 4.80 eV, and each has done so by 5.96 eV. But they don't all reach it at once until 6.63 eV. By axis, it is first reached at 5.95 eV along a, 4.80 eV along b and 4.83 eV along c.", "Up to 12 eV, the mean ε₂, smoothed by 0.1 eV, has peaks of 0.30 at 6.2 eV, 0.67 at 6.7 eV, 0.49 at 7.8 eV and 0.52 at 8.6 eV.", "The shift exceeds the gap that it corrects, so the strength of the absorption near the edge is uncertain. Where that absorption is strong, the index is uncertain too, even at long wavelengths. In a magnet one shift for all transitions is crude, and those within an ion's own shell, which colour many such crystals, are missing.", "The remaining notes are on the crystal's structure and ground state.", "Without a U, the gap in r²SCAN of a compound with moments on an open d shell can be several times too narrow."]}, "run_times": {"this_property": ["HSE06 single point with band energies (36 atoms, 24 k-points, bands at 4 k-points, spin-polarised): 74 s on 32 vCPUs (AMD EPYC).", "r²SCAN single point with independent-particle optics (36 atoms, 90 k-points, 45-point k-mesh for the optics, 247 bands, k·p interpolation between the k-points, spin-polarised): 1.7 min on 16 vCPUs (AMD EPYC).", "r²SCAN single point with independent-particle optics (36 atoms, 90 k-points, 1 k-point for the optics, 46 empty bands, spin-polarised): 2.1 min on 16 vCPUs (AMD EPYC).", "Together these used 1.7 vCPU-hours."]}}